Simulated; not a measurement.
{"formula": "HfNiPtZn", "space_group": "I-4m2", "property": "orbital make-up of the electronic states", "method": {"name": "r²SCAN, with Löwdin's projections of the states", "program": "our DFT code", "known_error": "In our tests on 61 crystals, our DFT code and VASP agreed within 0.05 eV on a centre and 1 point on a share nine times in ten, but another choice of orbitals often changes a share by 10 to 60% of itself, and typically moves a centre by 0.1 eV, or by 0.3 for an early metal's d and 0.7 for a metal's p."}, "notes": ["Our DFT code projects the states on free atoms' orbitals, made orthogonal by Löwdin's method, and our own script averages over energy, so counts and shares are approximate.", "A shell's centre is the mean energy of the middle 80% of its filled states, over all its element's atoms, and its marks are the means around their 10% and 90% points. Its count includes its share of the bonds, so a formally empty shell has one too.", "In our tests against measurement (in arXiv:1505.05245 and arXiv:2007.11150), r²SCAN put the d states of Zn and Cd 1.6 to 3.2 eV too high.", "Energies are from the Fermi level, and states are counted down to −12 eV, or −17 for Hf 5d and Zn 3d. A shell may have gaps between its marks, so its centre is a mean and needn't be a level. Weight in a distant band can pull a mark far out, and the centre too.", "Densities of states are of both spins, and are converged to about 5%, except beside narrow peaks and in dips. Those at the Fermi level are averaged over about 0.1 eV, so beside a steep edge they take in its tail.", "The rest of the states lies in shells that aren't named, such as most elements' outer s, or in no orbital, as between the atoms. Most metals' empty p shells aren't projected on, so their neighbours' counts and shares take in part of that weight.", "These states are calculated without spin–orbit coupling, which would split Hf 5d and Pt 5d."], "values": {"filled_shells": {"Hf 5d": {"electrons_per_atom": 3.4, "centre_eV": -3.28, "lower_mark_eV": -6.6, "upper_mark_eV": -0.7}, "Ni 3d": {"electrons_per_atom": 8.9, "centre_eV": -2.13, "lower_mark_eV": -3.6, "upper_mark_eV": -1.4}, "Pt 5d": {"electrons_per_atom": 8.9, "centre_eV": -4.36, "lower_mark_eV": -5.9, "upper_mark_eV": -2.4}, "Zn 3d": {"electrons_per_atom": 9.9, "centre_eV": -7.75, "lower_mark_eV": -7.9, "upper_mark_eV": -7.1}}, "states_at_the_fermi_level_per_eV_per_atom": 0.31, "mean_states_per_eV_per_atom_in_ranges_from_the_fermi_level": {"−1.5 to 0 eV": 0.42, "−0.3 to 0 eV": 0.33, "0 to 0.3 eV": 0.45, "0 to 1.5 eV": 0.48}, "shares_at_the_fermi_level_percent": {"Ni 3d": 39, "Hf 5d": 25, "Pt 5d": 10, "Zn 3d": 1, "the rest": 26}, "states_at_the_fermi_level_per_eV_per_atom_of_its_element": {"Hf 5d": 0.3, "Ni 3d": 0.47, "Pt 5d": 0.12, "Zn 3d": 0.007}}, "structure": {"cell": {"a": 3.983, "c": 7.48}, "sites": [["Hf", "2a", 0, 0, 0], ["Ni", "2c", 0, 0.5, 0.25], ["Pt", "2d", 0, 0.5, 0.75], ["Zn", "2b", 0, 0, 0.5]], "relaxed_in": "r²SCAN", "starting_structure": "a calculated one from the Alexandria database"}, "ground_state": {"method": "r²SCAN", "program": "our DFT code", "energy_above_hull_meV_per_atom": 52, "magnetic_order": "none"}, "notes_on_the_results": {"notes": ["Within 1.5 eV of the Fermi level the density of states, per eV and atom and averaged over about 0.1 eV, is highest (0.81) at the lower end of that range. Within 1.5 eV of the Fermi level it is lowest (0.26) at +1.05 eV."]}, "run_times": {"this_property": ["Our DFT code, r²SCAN single point with density of states (4 atoms, 10×10×10 k-mesh, 19×19×19 k-mesh for the density of states): 55 s on 4 vCPUs (AMD EPYC)."]}}